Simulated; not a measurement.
{"formula": "V2PdPt3", "space_group": "Cmmm", "property": "electric field gradients and quadrupole couplings", "method": {"name": "r²SCAN", "program": "our DFT code", "known_error": "These runs use our DFT code's usual PAW data, as the ground state did."}, "notes": ["The gradients are for atoms at rest. Vzz is the tensor's principal value of largest size. A coupling is the size of eQVzz/h, for the isotope's tabulated quadrupole moment Q (Stone, IAEA, INDC(NDS)-0833, 2021). A site's number counts its element's sites in the structure's order.", "Spin–orbit coupling is left out, which can move the gradients at and beside Pt. In our tests it moved some heavy elements' by next to nothing, and Bi's in Bi₂Se₃ by over half.", "The gradients are those of the magnetic state, whose order, uneven filling of the orbitals or slight distortion can give a site a gradient or an asymmetry that the structure's symmetry forbids. Where it makes a site's atoms differ, the largest is given. An NQR line leaves out the hyperfine field of that order, which would split it.", "The remaining notes are on the crystal's structure and ground state.", "r²SCAN can give a metal moments that are too large, or that the real one lacks, and can choose the wrong order.", "r²SCAN's large moments on V made several metals' volumes over 5% too large in our tests."], "caution": "Some of these results are doubtful; see the notes after them.", "structure": {"cell": {"a": 3.907, "b": 11.633, "c": 3.862}, "sites": [["V", "4i", 0, 0.3311, 0], ["Pd", "2a", 0, 0, 0], ["Pt", "2c", 0.5, 0, 0.5], ["Pt", "4j", 0, 0.1692, 0.5]], "relaxed_in": "r²SCAN", "starting_structure": "a calculated one from the Alexandria database"}, "values": {"sites": {"V": {"Vzz_1e21_V_per_m2": 3.43, "asymmetry": 0.09, "isotope": "51V", "quadrupole_coupling_size_MHz": 4.31, "highest_NQR_line_MHz": 0.923}, "Pd": {"Vzz_1e21_V_per_m2": -4.38, "asymmetry": 0.71, "isotope": "105Pd", "quadrupole_coupling_size_MHz": 69.8, "highest_NQR_line_MHz": 19.4}, "Pt1": {"Vzz_1e21_V_per_m2": -7.63, "asymmetry": 0.31, "Vzz_axis": "along a"}, "Pt2": {"Vzz_1e21_V_per_m2": 8.24, "asymmetry": 0.55, "Vzz_axis": "along c"}}}, "ground_state": {"method": "r²SCAN", "program": "our DFT code", "energy_above_hull_meV_per_atom": 41, "magnetic_order": "antiferromagnetic"}, "notes_on_the_results": {"notes": ["By Löwdin's projections in our DFT code, Pt1's d orbitals hold 8.98 electrons, and dxy + dx²−y² − (dxz + dyz)/2 − dz² is +0.02, with z along the axis of Vzz; Pt2's d orbitals hold 8.93 electrons, and dxy + dx²−y² − (dxz + dyz)/2 − dz² is 0.00, with z along the axis of Vzz. These counts move charge from anions to cations, so they compare only between sites with like neighbours, and to about 0.03 electron. A positive imbalance makes Vzz more positive, but uneven p orbitals, which aren't counted, often outweigh it.", "The gradient at Pd, Pt1 and Pt2 is what is left of large parts that cancel. In our repeats of gradients over 0.3 × 10²¹ V/m² that passed our other checks, our DFT code's and VASP's sizes differed by over a quarter at 3 of 36 sites of Pd.", "At V and Pd, a coarser mesh of k-points may change the gradient by up to a quarter, or by 0.04 × 10²¹ V/m² where it is small.", "We haven't compared a gradient at Pt1 and Pt2 with measurement, so the known error doesn't cover it."]}, "run_times": {"this_property": ["Our DFT code, r²SCAN single point with electric field gradients (12 atoms, 1,152 k-points, spin-polarised): 2.2 min on 16 vCPUs (Intel Xeon).", "Our DFT code, r²SCAN single point with electric field gradients on a coarser k-mesh as a check (12 atoms, 486 k-points, spin-polarised): 41 s on 16 vCPUs (Intel Xeon).", "Our DFT code, r²SCAN single point (12 atoms, 486 k-points, spin-polarised): 51 s on 16 vCPUs (AMD EPYC).", "Together these used 60 vCPU-minutes."]}}